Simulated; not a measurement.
{"material": "amorphous Ge₂₆Se₆₁S₁₃", "nominal_atomic_percent": {"Ge": 26.0, "S": 13.0, "Se": 61.0}, "how_its_cells_were_made": "A learned potential (a NEP) cooled 6 melts of about 100 atoms (starting temperature 1200 K) at 0.7 K/ps, under 0.3 GPa, and another, PET-MAD, annealed them. VASP, in r²SCAN+rVV10 without spin, then relaxed each glass's atoms and volume at 0 K. The melts were cooled under a load, which was chosen to bring six trial glasses near their measured densities. So fast a quench leaves more disorder than a real glass has, and the composition may really crystallise or unmix.", "cell": "Number 3 of 6. One cell's values scatter about the glass's.", "atoms_in_the_cell": {"Ge": 26, "S": 13, "Se": 61}, "structure": {"method": "A learned potential's quench, last relaxed in r²SCAN+rVV10 by our DFT code.", "cubic_cell_side_angstrom": 14.477, "positions_angstrom": {"Ge": [[8.65, 2.35, 7.87], [5.95, 0.9, 8.14], [13.04, 1.57, 1.71], [10.3, 6.14, 4.83], [4.63, 12.13, 9.35], [0.13, 3.72, 9.35], [7.44, 8.27, 4.34], [7.81, 3.54, 13.38], [6.37, 6.64, 12.76], [8.17, 4.79, 10.57], [3.44, 0.03, 4.4], [2.88, 11.85, 12.08], [0.27, 5.6, 12.26], [9.83, 0.83, 14.39], [13.1, 11.12, 4.96], [13.31, 7.8, 4.91], [2.33, 1.54, 1.07], [12.25, 7.79, 13.02], [0.32, 14.06, 13.56], [2.79, 8.61, 3.81], [6.16, 10.68, 12.7], [0.85, 7.78, 0.5], [7.27, 11.2, 3.47], [2.43, 1.8, 7.02], [11.6, 13.36, 12.12], [9.97, 10.56, 13.0]], "S": [[2.14, 0.84, 13.43], [13.81, 9.06, 13.94], [12.03, 12.86, 5.93], [11.63, 11.85, 13.78], [9.57, 3.83, 12.04], [0.93, 3.65, 11.47], [7.75, 1.7, 0.12], [9.7, 0.04, 12.31], [13.34, 14.27, 6.59], [10.69, 1.64, 7.32], [7.75, 6.92, 11.01], [13.51, 9.43, 6.39], [0.59, 1.75, 8.51]], "Se": [[8.14, 9.31, 2.31], [11.65, 12.12, 10.12], [7.77, 1.14, 9.71], [0.74, 11.8, 13.03], [3.39, 13.67, 10.65], [2.09, 6.29, 13.59], [0.51, 2.94, 1.66], [6.21, 10.07, 5.29], [9.26, 7.97, 5.85], [8.92, 12.63, 4.59], [12.29, 7.98, 10.66], [2.22, 13.79, 6.25], [13.63, 13.82, 1.14], [8.75, 4.34, 4.91], [8.01, 11.49, 13.96], [10.46, 6.03, 2.46], [5.82, 12.62, 2.28], [0.5, 11.55, 3.57], [10.12, 8.36, 13.9], [0.08, 7.36, 10.62], [10.05, 13.64, 1.57], [2.28, 9.35, 1.37], [4.03, 3.21, 1.06], [3.07, 9.73, 10.95], [9.6, 3.76, 2.76], [6.19, 3.49, 11.41], [12.73, 5.51, 13.51], [4.47, 11.86, 13.85], [4.06, 2.0, 8.92], [13.35, 0.44, 11.89], [1.64, 4.46, 6.32], [12.23, 1.87, 3.91], [3.74, 5.48, 5.93], [11.45, 2.57, 0.19], [6.56, 11.22, 10.43], [12.27, 8.51, 2.85], [5.35, 8.57, 13.57], [3.13, 7.73, 6.14], [3.78, 2.38, 4.66], [4.66, 5.18, 11.93], [5.78, 13.09, 7.53], [7.0, 1.89, 6.24], [0.91, 5.69, 8.24], [2.71, 13.98, 2.19], [12.38, 5.89, 5.97], [12.24, 4.09, 9.45], [3.03, 10.49, 8.72], [4.55, 7.53, 2.55], [5.36, 2.32, 2.75], [0.92, 6.85, 4.02], [7.29, 5.45, 0.16], [8.74, 4.73, 8.32], [14.25, 6.25, 2.01], [14.22, 0.86, 4.85], [11.24, 10.51, 3.62], [6.1, 6.36, 3.93], [5.63, 13.59, 4.44], [11.45, 1.89, 9.38], [8.77, 0.11, 3.37], [9.92, 10.58, 10.6], [2.39, 10.89, 4.75]]}}, "density": {"method": "The volume that VASP's r²SCAN+rVV10 gave after the learned potential's quench.", "known_error": "It was about 4% under the measured density in 32 chalcogenide glasses and films.", "g_per_cm3": 3.9}, "thermal_conductivity": {"method": "Calculated by the harmonic theory of Allen and Feldman, in r²SCAN+rVV10 without spin, by our plane-wave PAW DFT code. That relaxed the cell's atoms again at its volume, to 0.003 eV/Å, and found its force constants by perturbation theory, at 300 eV and Γ. They were interpolated to 4×4×4 wavevectors, with the long-ranged forces of the Born charges. A mode's diffusivity sums its couplings to the others by the heat flux, and we gave that sum's delta function a Gaussian's standard deviation of 0.44 meV, which is four spacings of the lower half of the modes. The modes have Bose–Einstein statistics, and the structure is frozen at every temperature. Anharmonicity, the long free paths of sound waves, any electrons' heat and a film's interfaces are left out.", "known_error": "It usually reads low, and it failed its check on changes. For about 35 chalcogenide glasses and films at room temperature, it gave a median of about 0.75 of the measured value, and 0.6 to 1.15 for eight in ten. Most bulk selenides read about 0.7, as did Ge₂Sb₂Te₅, the best-measured film, while one laboratory's films and two Te-rich glasses mostly read high. It followed the changes among bulk Ge–Ga–Se glasses, but among like tellurides it did worse than assuming none. Other temperatures are unchecked, and many such glasses soften or crystallise below 600 K.", "at_300_k_w_per_m_k": 0.132, "along_x_y_and_z_at_300_k_w_per_m_k": [0.164, 0.135, 0.097], "by_temperature_w_per_m_k": {"100 K": 0.117, "150 K": 0.125, "200 K": 0.129, "250 K": 0.131, "300 K": 0.132, "400 K": 0.133, "500 K": 0.134, "600 K": 0.134}}, "dielectric_response": {"method": "Perturbation theory in r²SCAN+rVV10 by our DFT code, on one shifted k-point, with the ions' part from the harmonic modes at Γ. One soft mode can dominate that part in a cell.", "known_error": "These weren't checked against measurements, and defect levels in a quenched cell's gap can inflate them. In 99 chalcogenide cells the electronic constant was a median 6% above that of a method in VASP, and the static one 9%. In this cell, the program warned that the k-points may be too few for this response.", "electronic_dielectric_constant": 6.69, "static_dielectric_constant": 10.2, "mean_born_charges_e": {"Ge": 2.45, "S": -1.29, "Se": -0.77}}, "run_times": ["r²SCAN+rVV10 relaxation, perturbation theory with a field and Allen–Feldman sums in our DFT code (100 atoms): 1,087 s on 16 vCPUs (AMD EPYC)."]}